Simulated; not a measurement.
{"material": "amorphous Al₇₄Si₁₈B₈ oxynitride with 34% N", "nominal_atomic_percent": {"Al": 31.37, "B": 3.39, "N": 19.59, "O": 38.02, "Si": 7.63}, "how_its_cells_were_made": "The learned potential PET-MAD-S 1.6 cooled 6 melts of about 100 atoms (starting temperature 3800 to 4300 K) at 100 to 120 K/ps, with its pressure corrected to DFT's, to 45% of their starting temperature, and then to 300 K in a few ps. VASP, in r²SCAN+rVV10 without spin, then relaxed each glass's atoms and volume at 0 K. Springs kept the hot anions from pairing. So fast a quench leaves more disorder than a real glass has, and the composition may really crystallise or unmix.", "cell": "Number 5 of 6. One cell's values scatter about the glass's.", "atoms_in_the_cell": {"Al": 32, "B": 4, "N": 20, "O": 38, "Si": 7}, "structure": {"method": "A learned potential's quench, last relaxed in r²SCAN+rVV10 by our DFT code.", "cubic_cell_side_angstrom": 10.372, "positions_angstrom": {"Al": [[9.24, 0.68, 6.43], [9.49, 9.52, 3.7], [5.59, 8.4, 7.64], [7.58, 6.98, 5.82], [5.93, 3.94, 9.71], [4.26, 0.42, 7.06], [8.74, 4.97, 9.48], [3.75, 8.09, 5.8], [8.97, 9.85, 0.27], [5.03, 1.49, 10.25], [7.35, 10.25, 2.29], [7.79, 5.18, 1.47], [5.86, 6.98, 3.26], [4.36, 0.57, 2.24], [3.79, 6.09, 8.54], [2.07, 9.48, 3.51], [0.1, 2.92, 0.69], [1.06, 4.42, 2.88], [10.13, 3.35, 5.3], [0.28, 8.05, 5.69], [9.35, 6.24, 3.93], [1.83, 1.6, 6.66], [7.35, 1.93, 4.14], [6.38, 4.28, 6.99], [5.63, 8.98, 0.52], [4.12, 1.96, 4.64], [1.17, 9.85, 8.3], [6.12, 9.76, 4.64], [2.05, 8.1, 0.48], [7.65, 7.5, 9.2], [3.76, 3.26, 7.67], [4.55, 6.26, 0.85]], "B": [[3.6, 4.76, 3.39], [0.66, 5.56, 0.22], [7.06, 4.8, 4.15], [9.69, 5.68, 6.91]], "N": [[1.11, 2.71, 2.21], [6.59, 3.57, 3.71], [10.3, 4.36, 6.84], [9.39, 6.58, 5.78], [3.7, 1.98, 6.37], [9.1, 8.7, 9.29], [4.88, 2.18, 1.64], [2.43, 8.15, 2.29], [0.5, 4.35, 9.77], [7.57, 5.85, 3.25], [4.61, 5.24, 2.46], [3.04, 0.74, 3.54], [8.79, 3.72, 0.78], [2.08, 8.18, 4.97], [9.45, 6.18, 8.22], [5.04, 9.41, 6.14], [6.85, 2.09, 9.79], [2.38, 5.44, 3.7], [1.16, 2.21, 5.02], [8.0, 6.3, 0.13]], "O": [[4.29, 7.26, 4.23], [0.61, 0.12, 3.31], [7.04, 7.44, 7.38], [2.61, 10.34, 7.45], [10.07, 7.82, 3.75], [8.95, 9.48, 2.01], [6.35, 4.18, 1.08], [6.75, 7.97, 4.57], [5.38, 0.54, 8.45], [0.65, 5.49, 1.56], [0.73, 8.23, 7.56], [7.23, 4.49, 8.53], [5.96, 8.26, 9.35], [3.37, 7.13, 10.19], [3.93, 3.49, 3.81], [5.57, 7.54, 1.57], [7.89, 0.48, 7.52], [1.96, 2.94, 7.93], [6.43, 2.55, 7.05], [5.75, 1.21, 4.58], [7.82, 10.36, 4.08], [7.11, 9.96, 0.55], [4.69, 4.72, 7.29], [5.66, 9.78, 2.82], [7.67, 1.65, 2.2], [7.0, 5.21, 5.56], [4.38, 10.25, 0.55], [9.75, 9.6, 5.53], [4.94, 5.42, 9.74], [2.25, 5.44, 8.05], [0.3, 0.85, 7.46], [4.12, 7.4, 7.4], [8.77, 2.13, 5.32], [0.78, 6.9, 10.09], [1.4, 9.46, 9.97], [9.4, 1.3, 0.25], [4.44, 2.89, 9.27], [10.0, 4.56, 3.94]], "Si": [[5.41, 3.61, 2.37], [10.2, 7.56, 8.81], [8.02, 2.22, 0.67], [2.67, 7.11, 3.63], [1.09, 4.33, 8.13], [6.79, 1.44, 8.17], [1.44, 1.6, 3.47]]}}, "density": {"method": "The volume that VASP's r²SCAN+rVV10 gave after the learned potential's quench.", "known_error": "It was 4% from the measured density (root mean square) in 45 oxide glasses and dense films.", "g_per_cm3": 2.96}, "thermal_conductivity": {"method": "Calculated by the harmonic theory of Allen and Feldman, in r²SCAN+rVV10 without spin, by our plane-wave PAW DFT code. That relaxed the cell's atoms again at its volume, to 0.003 eV/Å, and found its force constants by perturbation theory, at 500 eV and Γ. They were interpolated to 4×4×4 wavevectors, with the long-ranged forces of the Born charges. A mode's diffusivity sums its couplings to the others by the heat flux, and we gave that sum's delta function a Gaussian's standard deviation of 1.7 meV, which is four spacings of the lower half of the modes. The modes have Bose–Einstein statistics, and the structure is frozen at every temperature. Anharmonicity, the long free paths of sound waves, any electrons' heat and a film's interfaces are left out.", "known_error": "It usually reads low, and it failed its check on films. For about 55 bulk oxide glasses at room temperature, it gave a median 0.8 of the measured value, and 0.65 to 1.1 for eight in ten. About a quarter of those were measured as diffusivities, which we multiplied by our own heat capacities. For 19 oxide and nitride films the median was 0.8 too, but that range was 0.5 to 1.6, and it predicted the changes between one laboratory's films no better than assuming none. In–Zn and In–Ga–Zn oxides read 0.45 to 0.75, and no oxide of Hf or Zr could be checked. Other temperatures are nearly unchecked, and the cold values can be much lower still, as Si₃N₄'s was at 100 K.", "cautions": ["Some of these results are doubtful; see the notes after them."], "at_300_k_w_per_m_k": 1.38, "along_x_y_and_z_at_300_k_w_per_m_k": [1.24, 1.42, 1.47], "by_temperature_w_per_m_k": {"100 K": 0.515, "150 K": 0.826, "200 K": 1.07, "250 K": 1.25, "300 K": 1.38, "400 K": 1.55, "500 K": 1.65, "600 K": 1.71}, "notes_on_the_results": {"cautions": ["In this cell, halving or doubling the Gaussian changes the value at 100 K by 12%."]}}, "dielectric_response": {"method": "Perturbation theory in r²SCAN+rVV10 by our DFT code, on a shifted 2×2×2 mesh, with the ions' part from the harmonic modes at Γ. One soft mode can dominate that part in a cell.", "known_error": "These weren't themselves checked against measurements. In 356 oxide cells both constants were a median 2% above those of a method in VASP, whose static constant erred by about 25% against measured oxides. That one was 1.6 to 1.8 times too high for five of nine films with much La or Zr, and only 0.4 to 0.6 of the four highest measured constants, those of Nb₂O₅, SrTa₂O₆, LaLuO₃ and a bismuth borate.", "electronic_dielectric_constant": 3.18, "static_dielectric_constant": 8.38, "mean_born_charges_e": {"Al": 2.74, "B": 1.94, "N": -2.2, "O": -1.93, "Si": 3.11}}, "run_times": ["r²SCAN+rVV10 relaxation, perturbation theory with a field and Allen–Feldman sums in our DFT code (101 atoms): 320 s on 16 vCPUs (AMD EPYC)."]}